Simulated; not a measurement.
{"formula": "Cr3Te4", "space_group": "C2/m", "property": "magnetic moments under pressure", "method": {"name": "r²SCAN+rVV10, from cells of slightly less and more volume with the shape and atoms relaxed, at 0 K", "program": "dft", "known_error": "In our tests of r²SCAN on three strongly magnetic metals, the net moment's fall with pressure was within 12% of the measured one in two of them, but three times too small in YFe₂, and in 29 crystals whose d ln m/d ln V was 1 or more, another meta-GGA found no magnetic order in half, and typically differed by a factor of two in the rest."}, "notes": ["The values leave out spin–orbit coupling.", "The remaining notes are on the crystal's structure and ground state.", "r²SCAN+rVV10 can give a metal moments that are too large, or that the real one lacks, and can choose the wrong order.", "r²SCAN's large moments on Cr made several metals' volumes over 5% too large in our tests."], "structure": {"cell": {"a": 14.118, "b": 3.978, "c": 6.936, "beta": 118.01}, "sites": [["Cr", "2a", 0, 0, 0], ["Cr", "4i", 0.2592, 0, 0.2778], ["Te", "4i", 0.1209, 0, 0.4532], ["Te", "4i", 0.367, 0, 0.0267]], "relaxed_in": "r²SCAN+rVV10", "starting_structure": "a calculated one from the Materials Project"}, "values": {"log_moment_slope_with_log_volume": 0.44, "hydrostatic_bulk_modulus_GPa": 56.4}, "measured": ["The measured bulk modulus is 43 ± 2 GPa, by x-ray diffraction under pressure, on a powder (Mishra et al., arXiv:2507.07650, 2025).", "A bulk modulus that is fitted to volumes under pressure depends on how fast the fit lets it rise with pressure, and can be off by several per cent. At room temperature it also tends to lie below its value at 0 K.", "Measured: bulk modulus 43 GPa (powder, synchrotron XRD in diamond anvil cell to 30 GPa)."], "ground_state": {"method": "r²SCAN+rVV10", "program": "dft", "energy_above_hull_meV_per_atom": 0, "magnetic_order": "ferromagnetic"}, "notes_on_the_results": {"notes": ["With 2% less and more volume (steps of 0.02 in ln V), and the shape and atoms relaxed, in the same magnetic order, the pressure changes by +1.19 and −1.07 GPa, which is a bulk modulus of 56.4 GPa. Each 1% of volume changes a by 0.41%, b by 0.28% and c by 0.32%, and the angles too.", "The integral of the spin density's size, which is 1.76 μB per atom, changes by −0.88% when squeezed and by +0.88% when stretched, so d ln m/d ln V is 0.44. The net moment changes by +0.001 and −0.001 μB per formula unit."]}, "run_times": {"this_property": ["r²SCAN+rVV10 relaxation in a fixed cell, 7 runs (7 atoms, 512 k-points, spin-polarised): from 21 s (2 steps) to 44 s (3 steps) on 16 vCPUs (AMD EPYC), summing to 3.7 min."]}}